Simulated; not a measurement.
{"capacitor": "A film of wurtzite GaN (0001), 8 cation planes thick, at the polar bulk's lattice, between C-ended TiC(111) electrodes", "model": "It's a periodic stack at 0 K, which starts as one domain with abrupt, coherent interfaces, though the search may move their outermost anions. One slab of the electrode joins the film's top to the next image's bottom, which shorts the capacitor. The cell's area is 8.8 Å², each plane has 1 of the film's cations, and the electrodes are strained onto it. Unless a change is named, the film starts stoichiometric, in whole bilayers. Polarisation is counted from the flat, layered form's, so it points to the metal-polar face.", "method": "Plane-wave PAW DFT in VASP 6.6.1 at 520 eV, with 16 irreducible k-points, Gaussian smearing of 0.15 eV and no spin. For each face the learned potential PET-MAD proposed structures, from a basin-hopping search of the registry and the outermost atoms' places, at one orientation of the electrode. Where it found several low ones, they were ranked by three DFT steps each, in a film of 6 cation planes whose middle was held as in the bulk. The whole stack's atoms and its third cell vector were then relaxed in r²SCAN+rVV10, with PET-MAD proposing the steps. Every other method is a single point on that structure. A barrier is the distance from the Fermi level to the film's band edge, extrapolated to its outermost cations along the straight line of the electrostatic potential at its middle's atoms, whose slope is the field. In a polar (001) fluorite that line is fitted with a tail from each face, which falls to 31% a plane, so its field is the one that the middle would have without the faces' distortions. r²SCAN+rVV10's edges are those of a crystal that repeats the film's middle, on a Γ-centred mesh and without spin–orbit coupling. Each other method's edges are those, moved by its difference from r²SCAN+rVV10 in the bulk. r²SCAN+rVV10, PBEsol, LDA and RPBE, whose gaps are too small, are each self-consistent in the whole stack. The values with HSE06's edges keep r²SCAN+rVV10's potential and Fermi level in the stack. The polarisation is the Berry phase of the crystal that repeats the middle, and the displacement field adds the electrons' response to the film's field, by PBEsol's optical permittivity. A layer's offset is null where it lacks a fifth or more of the bulk's anions. A contact is a pair within 1.2 times the sum of its covalent radii, and isn't a bond where anions lie between two metals.", "known_errors": "These ideal interfaces miss our marks against measured ones, which are rough, oxidised and full of defects. Our 52 barriers with HSE06's edges are a mean of 0.6 eV (28%) off, counting three that we couldn't calculate as wholly wrong, and their changes between electrodes 0.47 eV (94%), with 71% of signs right. In GaN the Fermi level always came out too near the valence band, by up to 1.2 eV. In our own tests, HSE06 in the whole stack differed from its edges alone by a mean of 0.15 eV, and by up to 0.7 (25%). An electrode twice as thick moved two stacks' barriers by up to 0.07 eV (3%), and Quantum ESPRESSO matched VASP's PBEsol barriers to a mean of 0.01 eV (under 1%). The barriers' changes on switching also miss our mark. Eight are a mean of 0.7 eV (130%) from measured ones, which is worse than guessing no change. SrRuO₃'s screening length on BaTiO₃ is 2.1 and 3.4 times two measured ones. An electrode twice as thick moved two stacks' changes by 0.05 eV (14 and 10%). Faces of nearly the same energy can have very different barriers, and the search can miss a lower one. Between HfO₂, Hf₀.₅Zr₀.₅O₂ and ZrO₂ on one electrode, beyond the usual shift between those films, 30% of the barriers differed by over 0.25 eV (14% of their mean), and the worst by 2.5 eV, which can reverse the change on switching. So such a difference may come from the face that was found, and not from the film or electrode.", "numerical_checks": "The relaxation took 5 DFT points, and left a largest force of 0.027 eV/Å. A single point with spin ended with no moment over 0.05 µB. A finer k-mesh moves PBEsol's barriers by up to 0.062 eV (3.3% of its gap), and the voltage across the film from 1.506 to 1.584 V (by 5%).", "doubts": ["Some of these results are doubtful; see the notes after them."], "the_film's_bulk": {"lattice": "stress-free", "atoms_in_its_cell": 4, "that_cell's_r²SCAN+rVV10_edges_A": [3.181, 3.181, 5.181], "angles_deg": [90.0, 90.0, 120.0], "gaps_eV": {"r²SCAN+rVV10": 2.32, "PBEsol": 1.91, "LDA": 1.96, "RPBE": 2.01, "TASK": 3.0, "HSE06": 3.25}, "the_polar_phase's_r²SCAN+rVV10_polarisation_across_the_film_uC_per_cm2": 133.9, "its_PBEsol_optical_permittivity": 5.9}, "the_electrodes": {"crystal": "rock-salt TiC", "face": "C-ended TiC(111)", "r²SCAN+rVV10_bulk_a_b_c_A": [4.319, 4.319, 4.319], "principal_strains_to_fit_the_film_percent": [4.2, 4.2], "atomic_planes": 7, "atoms_in_its_first_plane": {"C": 1}}, "on_switching": {"about": "The downward state is the upward one inverted. Each polarity has its own lowest interfaces, so these include any change in their bonding or registry, which a real electrode may not follow. The effective screening length is ε₀ times the barrier's change over the displacement field's, and is negative where that bonding outweighs the imperfect screening.", "either_electrode": {"electron_barrier_with_the_polarisation_pointing_away_less_towards_it_eV": {"r²SCAN+rVV10": -1.66, "PBEsol": -1.51, "LDA": -1.49, "RPBE": -1.52, "the_methods_agree_in_sign": "yes", "PBEsol_on_a_finer_k-mesh": -1.58}, "r²SCAN+rVV10_effective_screening_length_A": -0.051}}, "polarised_upwards": {"outcome": "It stays polar, with 103% of the bulk's polarisation across its middle.", "between_the_outermost_cation_planes_A": 18.06, "barriers_at_the_bottom_and_top_eV": {"HSE06's edges on r²SCAN+rVV10's line-up": {"for_electrons": [0.66, 2.31], "for_holes": [2.56, 0.9]}, "r²SCAN+rVV10": {"for_electrons": [0.28, 1.94], "for_holes": [2.0, 0.34]}, "PBEsol": {"for_electrons": [0.1, 1.6], "for_holes": [1.78, 0.27]}, "LDA": {"for_electrons": [0.16, 1.66], "for_holes": [1.77, 0.27]}, "RPBE": {"for_electrons": [0.15, 1.67], "for_holes": [1.83, 0.31]}, "PBEsol_on_a_finer_k-mesh": {"for_electrons": [0.03, 1.62], "for_holes": [1.84, 0.25]}}, "upward_field_in_the_film_MV_per_cm": {"r²SCAN+rVV10": 9.2, "PBEsol": 8.3, "LDA": 8.3, "RPBE": 8.4}, "r²SCAN+rVV10_in_the_middle": {"upward_polarisation_of_its_structure_at_no_field_uC_per_cm2": 137.7, "upward_displacement_field_uC_per_cm2": 142.5, "strain_across_the_film_percent": 0.1}, "r²SCAN+rVV10_cation_planes_from_the_bottom": {"height_A": [0.0, 2.59, 5.18, 7.78, 10.37, 12.96, 15.59, 18.06], "cations'_offset_above_their_layer's_anions_A": [2.22, 0.66, 0.66, 0.66, 0.66, 0.66, 0.69, -2.44], "that_offset_in_the_bulk_A": [0.64, 0.64, 0.64, 0.64, 0.64, 0.64, 0.64, 0.64], "states_at_the_Fermi_level_per_eV_and_cation": [0.17, 0.0069, 0.00049, 0.00017, 0.00045, 0.0048, 0.021, 0.12], "cations'_mean_Bader_charge_e": [1.24, 1.61, 1.62, 1.62, 1.62, 1.62, 1.26, 0.58]}, "r²SCAN+rVV10_interfaces": {"bottom": {"that_plane's_buckling_A": 0.0, "outermost_non-metals'_heights_beyond_those_cations_A": {"N": [2.22]}, "this_face_has_reacted": "The electrode took 1 of the film's N in each cell, against 1 of its cations in a plane.", "outermost_non-metals'_mean_Bader_charges_e": {"N": -1.48}, "search": "Of 192 structures relaxed on PET-MAD, no other was distinct and low enough to try in DFT."}, "top": {"that_plane's_buckling_A": 0.0, "outermost_non-metals'_heights_beyond_those_cations_A": {"N": [2.44]}, "the_film_is_reconstructed_here": "Its outermost cations lie up to 1.8 Å from the bulk's sites.", "this_face_has_reacted": "The electrode took 1 of the film's N in each cell, against 1 of its cations in a plane.", "outermost_non-metals'_mean_Bader_charges_e": {"N": -1.55}, "search": "PET-MAD relaxed 192 structures, and DFT tried 4. In J/m² over the chosen one they had 0.00, 0.00, 0.80, 0.56 in r²SCAN+rVV10, roughly, and -0.00, 0.00, 0.30, 0.39 on PET-MAD."}}, "r²SCAN+rVV10_structure": {"formula": "Ga8N8C4Ti3", "cell_A": [[3.181, 0.0, 0.0], [-1.591, 2.755, 0.0], [-0.077, 1.872, 30.001]]}}, "notes_on_the_results": {"doubts": ["In this stack, the bottom face reacted in the search and isn't abrupt, as the electrode took 1 of the film's N in each cell, against 1 of its cations in a plane.", "In this stack, the top face reacted in the search and isn't abrupt, as the electrode took 1 of the film's N in each cell, against 1 of its cations in a plane.", "In this stack, in r²SCAN+rVV10 a band edge at a face is within 0.3 eV of the Fermi level or past it, so carriers may spill into the film and screen it more than they would with the true gap."]}, "run_times": ["r²SCAN+rVV10 relaxation of the film's bulk crystal in VASP (4 atoms): 376 s on 32 vCPUs (AMD EPYC).", "r²SCAN+rVV10, PBEsol, LDA, RPBE, TASK band edges of the film's bulk crystal in VASP (4 atoms): 32 s on 32 vCPUs (AMD EPYC).", "HSE06 band edges of the film's bulk crystal in VASP (4 atoms): 191 s on 32 vCPUs (AMD EPYC).", "r²SCAN+rVV10 Berry phases and PBEsol optical permittivity of the film's bulk crystal in VASP (4 atoms): 230 s on 32 vCPUs (AMD EPYC).", "r²SCAN+rVV10 relaxation of an electrode's bulk crystal in VASP (8 atoms): 642 s on 16 vCPUs (AMD EPYC).", "search for an interface's structure with the learned potential PET-MAD, 2 runs (15 atoms): 61 to 87 s each on 32 vCPUs (Intel Xeon).", "first relaxation of a capacitor with the learned potential PET-MAD, 5 runs (19 to 23 atoms): 9 to 24 s each on 8 vCPUs (AMD EPYC, Intel Xeon).", "r²SCAN+rVV10 relaxation of a capacitor in VASP, with steps from PET-MAD, 5 runs (19 to 23 atoms): 433 to 503 s each on 32 vCPUs (AMD EPYC, Intel Xeon).", "r²SCAN+rVV10 single point of a capacitor in VASP, with Bader charges by critic2 (23 atoms): 180 s on 32 vCPUs (Intel Xeon).", "PBEsol, LDA, RPBE single points of a capacitor in VASP (23 atoms): 148 s on 32 vCPUs (AMD EPYC).", "PBEsol single point of a capacitor in VASP (23 atoms): 105 s on 32 vCPUs (AMD EPYC).", "r²SCAN+rVV10 single point of a capacitor with spin in VASP (23 atoms): 344 s on 32 vCPUs (AMD EPYC).", "single points of a capacitor in VASP, with no result: 224 s on 32 vCPUs (AMD EPYC).", "r²SCAN+rVV10 band edges and Berry phase of a crystal that repeats the film's middle in VASP (4 atoms): 43 s on 32 vCPUs (Intel Xeon)."]}